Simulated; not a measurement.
{"material": "amorphous SiO₂/largely crystalline HfO₂ with an oxide layer of 50% Ca and 50% Sc", "family": "dipole layers between amorphous silica and largely crystalline hafnia", "design": {"dopant": "Sc", "codopant": "Ca", "share": 50}, "added_cations_1e14_per_cm2": {"Ca": 3.63, "Sc": 3.63}, "method": "Learned potentials made this structure. NEP89 quenched the two films, and PET-MAD relaxed them, and then, with every mass set to 25 u, melted the middle of the stack at 5000 K, held it at 3200 K for 4.5 ps, cooled it to 1400 K in 9 ps and then to 100 K, and relaxed it. r²SCAN at 500 eV (PAW, Γ point, dipole correction) then relaxed it for up to 12 steps, towards 0.12 eV/Å. Atoms tagged 0 stayed where the potentials put them, and those tagged 2 moved as one body. The undoped stacks' and crystalline oxides' values were calculated beforehand in the DFT code, with the same PAW files. A threshold shift is the vacuum step of a blank, which is the same stack with a layer of HfO₂, less this stack's.", "check_against_measurements": "This method missed its check: for six elements, differences between mean shifts were 0.32 V off, where 0.25 was allowed and predicting no change gives 0.44. That supports a large change's direction, and not its size. The other quantities are unchecked. No measured shift was compared for Ca. Measured with Sc alone, in other stacks: −0.05 V for a whole film of its oxide, with fixed charge taken out (Adachi et al., ECS Transactions 11(4), 157, 2007).", "limits": "There is no silicon channel, gate metal or fixed charge, and the layer was put at the interface by hand. The potentials have no explicit long-range electrostatics. PET-MAD's energies favour large dipoles more than r²SCAN's do, so it probably exaggerates differences between layers. The slab's free faces can set its gap. The melt's height is fixed by an assumed volume for each oxide, which the added thickness mostly repeats.", "note": "This is one small glass. Its step scatters from glass to glass by 0.6 to 1.2 V, depending on the layer, so only the mean of many is a prediction. A state's shares are as the DFT code divides it among the atoms, and another division would give other shares.", "zero_of_the_shifts": "The blank only adds HfO₂ to HfO₂, which should shift nothing, yet its vacuum step lies 0.26 ± 0.05 V from that of the stack with no layer, for an unknown cause. So the zero of these shifts is unsure by about that much, and those from the blank were mostly more negative than the measured ones.", "threshold_shift_of_all_cells_V": {"mean": -0.496, "standard_error": 0.076, "cells": 128, "mean_from_the_stack_with_no_layer": -0.231}, "r2SCAN": {"vacuum_step_hafnia_less_silica_eV": -1.908, "slab_gap_eV": 3.45, "highest_filled_state_shares": {"O": 0.93, "Si": 0.04, "Hf": 0.0, "Sc": 0.0, "Ca": 0.02}, "lowest_empty_state_shares": {"O": 0.39, "Si": 0.0, "Hf": 0.6, "Sc": 0.02, "Ca": 0.0}, "threshold_shift_V": 0.543, "largest_force_left_eV_per_angstrom": 0.675, "dopants": {"Ca": {"effective_coordination_number": 5.05, "oxygen_bond_angstrom": 2.337, "share_of_its_oxygens_on_Si": 0.73, "share_of_its_oxygens_on_Hf": 0.36}, "Sc": {"effective_coordination_number": 4.9, "oxygen_bond_angstrom": 2.073, "share_of_its_oxygens_on_Si": 0.55, "share_of_its_oxygens_on_Hf": 0.45}}, "Si_O_Si_bridges": 40, "oxygens_on_one_Si": 16, "O_O_bonds": 0}, "structure_from_the_learned_potentials": {"cell_angstrom": [10.5, 10.5, 29.0], "elements": "O O O O O Si Si O Si Si Si Si O O O O O O Si O O O Si O Si Si O Si Si O O O O O O Si O O O O Si O O O O Si Si Si O O O Si Si Si O O O O O O O Si O O O Si O O Si Si O O Hf O O O Hf Hf O O O O Hf O O Hf O O Hf O Hf O O O Hf O O O O O Hf Hf O O O O O O O Hf O O O O O O O Hf Hf Hf Hf O O O O O Hf O O Hf Hf O O Hf Hf O O Hf Hf O Hf Hf O O Sc Sc O Ca O O O O O Ca Ca O O Sc O Sc Ca O", "tags": "000111011101001011000011101100111010001100010100101011000010011110001111122112112121112111222211122221122222211211121122211122222212112112111221111111111111111111", "positions_angstrom": [[0.65, 7.372, 8.841], [7.923, 1.244, 9.07], [8.606, 9.774, 6.057], [3.114, 7.915, 16.326], [3.399, 1.464, 11.376], [7.836, 6.737, 10.251], [7.054, 9.508, 6.499], [6.576, 7.243, 11.171], [8.144, 2.825, 9.438], [6.143, 6.529, 12.573], [3.577, 5.791, 7.432], [3.192, 6.764, 12.673], [9.646, 9.429, 8.364], [1.666, 3.479, 5.505], [8.974, 7.865, 10.318], [0.365, 2.667, 7.603], [3.059, 10.388, 15.591], [3.485, 6.351, 11.145], [6.63, 6.561, 7.235], [2.725, 1.775, 7.126], [2.504, 6.864, 6.832], [7.392, 6.573, 8.679], [7.919, 9.899, 15.984], [1.314, 0.027, 12.794], [5.67, 3.648, 11.365], [6.426, 0.661, 8.807], [5.558, 0.347, 10.177], [9.107, 4.104, 11.756], [10.016, 9.482, 6.796], [9.395, 3.806, 5.732], [9.454, 3.083, 10.422], [8.431, 5.39, 10.967], [4.889, 0.003, 12.895], [0.58, 0.2, 6.613], [5.384, 2.601, 12.536], [1.262, 1.297, 7.616], [8.175, 3.65, 8.045], [7.003, 2.709, 5.806], [6.859, 3.23, 10.347], [4.467, 3.97, 10.323], [0.353, 3.848, 6.456], [1.536, 0.612, 9.044], [5.041, 6.431, 7.523], [10.296, 1.771, 16.033], [3.737, 4.37, 6.686], [1.552, 4.291, 12.643], [5.783, 1.675, 6.115], [3.136, 2.977, 6.121], [8.325, 3.233, 12.82], [4.432, 2.27, 5.388], [7.324, 8.42, 15.714], [7.929, 3.869, 6.458], [3.226, 4.978, 10.332], [1.849, 9.293, 11.852], [6.676, 9.743, 8.072], [6.801, 7.912, 6.33], [5.627, 1.62, 7.749], [6.175, 0.134, 5.673], [2.454, 5.467, 13.342], [0.434, 5.36, 7.073], [0.163, 8.031, 6.379], [10.252, 8.502, 9.568], [0.639, 9.095, 10.785], [5.831, 5.005, 12.224], [10.479, 4.64, 12.491], [0.928, 6.899, 7.286], [2.892, 5.455, 8.863], [7.207, 5.324, 6.348], [4.369, 0.172, 11.306], [2.146, 9.239, 16.329], [1.987, 4.178, 11.032], [1.86, 2.856, 13.286], [10.345, 0.895, 18.143], [1.54, 0.207, 21.599], [10.284, 8.312, 23.61], [6.582, 0.322, 16.204], [6.874, 6.05, 18.344], [3.287, 1.623, 22.083], [10.351, 4.43, 19.693], [6.975, 9.758, 19.469], [6.788, 0.253, 23.554], [8.552, 7.188, 17.944], [10.285, 6.872, 22.086], [4.771, 10.23, 18.411], [7.338, 3.131, 15.511], [8.538, 3.292, 19.663], [5.035, 7.986, 21.796], [3.526, 4.745, 19.249], [1.377, 8.551, 19.514], [3.254, 7.939, 19.957], [5.036, 9.46, 23.184], [8.547, 5.458, 21.6], [3.286, 0.254, 23.556], [8.533, 7.984, 21.798], [5.428, 3.734, 16.112], [6.618, 5.563, 16.407], [10.251, 9.798, 19.493], [6.782, 8.312, 23.612], [5.036, 2.738, 21.792], [6.788, 5.502, 23.555], [5.036, 4.209, 23.183], [1.718, 3.564, 19.446], [6.876, 7.345, 19.987], [10.289, 5.503, 23.56], [3.286, 5.504, 23.557], [3.287, 8.314, 23.61], [8.547, 0.206, 21.6], [1.538, 5.456, 21.6], [10.288, 0.252, 23.557], [10.285, 5.834, 18.168], [8.538, 4.562, 18.042], [8.536, 2.735, 21.797], [5.27, 2.7, 17.852], [4.517, 2.361, 15.123], [8.578, 2.087, 17.979], [1.536, 7.985, 21.799], [5.056, 7.07, 18.222], [3.164, 6.208, 17.609], [3.285, 6.874, 22.085], [6.784, 6.873, 22.086], [1.536, 9.459, 23.185], [3.938, 5.021, 16.316], [6.675, 4.559, 19.63], [1.435, 2.135, 18.121], [5.041, 0.21, 21.599], [10.288, 3.062, 23.607], [8.537, 9.458, 23.185], [6.784, 3.064, 23.609], [1.539, 2.735, 21.796], [1.539, 4.208, 23.185], [8.594, 8.642, 19.4], [3.288, 3.063, 23.609], [1.79, 9.872, 17.877], [4.983, 3.44, 19.765], [6.785, 1.625, 22.084], [10.248, 7.238, 19.951], [10.115, 1.894, 19.962], [8.54, 4.208, 23.184], [5.149, 8.66, 19.542], [6.759, 2.034, 19.982], [9.056, 3.383, 16.325], [10.288, 1.622, 22.083], [5.037, 5.459, 21.598], [0.698, 9.248, 15.596], [3.662, 1.803, 13.374], [6.549, 0.795, 18.239], [7.299, 6.609, 13.663], [7.042, 1.673, 13.754], [9.681, 5.336, 16.047], [2.159, 7.997, 12.82], [1.501, 4.824, 17.8], [8.766, 9.963, 17.426], [3.284, 9.457, 11.063], [1.258, 1.767, 10.811], [3.396, 1.232, 17.388], [4.709, 7.162, 13.25], [8.708, 10.473, 14.657], [8.047, 6.574, 15.427], [1.304, 7.269, 18.011], [0.201, 0.31, 14.569], [4.917, 9.117, 14.931], [3.332, 2.228, 19.998]]}, "structure_after_r2SCAN": {"cell_angstrom": [10.5, 10.5, 29.0], "elements": "O O O O O Si Si O Si Si Si Si O O O O O O Si O O O Si O Si Si O Si Si O O O O O O Si O O O O Si O O O O Si Si Si O O O Si Si Si O O O O O O O Si O O O Si O O Si Si O O Hf O O O Hf Hf O O O O Hf O O Hf O O Hf O Hf O O O Hf O O O O O Hf Hf O O O O O O O Hf O O O O O O O Hf Hf Hf Hf O O O O O Hf O O Hf Hf O O Hf Hf O O Hf Hf O Hf Hf O O Sc Sc O Ca O O O O O Ca Ca O O Sc O Sc Ca O", "tags": "000111011101001011000011101100111010001100010100101011000010011110001111122112112121112111222211122221122222211211121122211122222212112112111221111111111111111111", "positions_angstrom": [[0.65, 7.372, 8.841], [7.923, 1.244, 9.07], [8.606, 9.774, 6.057], [3.181, 8.799, 15.81], [3.477, 1.679, 11.258], [7.793, 6.824, 10.209], [7.054, 9.508, 6.499], [6.409, 7.282, 10.936], [8.169, 2.839, 9.449], [6.12, 6.787, 12.437], [3.577, 5.791, 7.432], [3.182, 7.014, 12.632], [9.646, 9.429, 8.364], [1.666, 3.479, 5.505], [8.934, 7.934, 10.322], [0.365, 2.667, 7.603], [3.077, 11.231, 14.98], [3.445, 6.628, 11.084], [6.63, 6.561, 7.235], [2.725, 1.775, 7.126], [2.504, 6.864, 6.832], [7.392, 6.573, 8.679], [8.062, 10.58, 15.427], [1.355, 0.354, 12.406], [5.77, 3.889, 11.399], [6.426, 0.661, 8.807], [5.605, 0.409, 10.171], [9.284, 4.332, 11.67], [10.016, 9.482, 6.796], [9.395, 3.806, 5.732], [9.496, 3.181, 10.416], [8.376, 5.485, 10.949], [4.898, 0.21, 12.796], [0.58, 0.2, 6.613], [5.377, 2.812, 12.48], [1.262, 1.297, 7.616], [8.175, 3.65, 8.045], [7.003, 2.709, 5.806], [6.993, 3.257, 10.514], [4.782, 4.425, 10.248], [0.353, 3.848, 6.456], [1.536, 0.612, 9.044], [5.041, 6.431, 7.523], [10.288, 2.51, 15.509], [3.737, 4.37, 6.686], [1.639, 4.484, 12.562], [5.783, 1.675, 6.115], [3.136, 2.977, 6.121], [8.837, 3.57, 13.021], [4.432, 2.27, 5.388], [7.403, 9.136, 15.177], [7.929, 3.869, 6.458], [3.39, 5.205, 10.332], [1.87, 9.478, 11.703], [6.676, 9.743, 8.072], [6.801, 7.912, 6.33], [5.627, 1.62, 7.749], [6.175, 0.134, 5.673], [2.514, 5.663, 13.29], [0.434, 5.36, 7.073], [0.163, 8.031, 6.379], [10.241, 8.501, 9.558], [0.648, 9.049, 10.758], [5.944, 5.181, 12.42], [10.694, 5.059, 12.091], [0.928, 6.899, 7.286], [2.892, 5.455, 8.863], [7.207, 5.324, 6.348], [4.372, 0.339, 11.233], [2.187, 10.091, 15.766], [2.334, 4.239, 11.083], [1.621, 2.99, 13.187], [10.407, 1.725, 17.534], [1.605, 1.117, 20.937], [10.349, 9.222, 22.947], [6.75, 1.05, 15.603], [6.95, 6.856, 17.691], [3.352, 2.533, 21.42], [10.4, 5.26, 19.044], [7.058, 10.603, 18.77], [6.853, 1.164, 22.892], [8.644, 7.935, 17.254], [10.35, 7.782, 21.423], [4.836, 11.067, 17.741], [7.19, 3.764, 15.025], [8.58, 4.099, 18.972], [5.1, 8.896, 21.133], [3.607, 5.629, 18.682], [1.422, 9.378, 18.871], [3.327, 8.675, 19.226], [5.101, 10.37, 22.522], [8.612, 6.368, 20.937], [3.351, 1.164, 22.893], [8.598, 8.894, 21.135], [5.358, 4.565, 15.417], [6.727, 6.326, 15.783], [10.325, 10.63, 18.906], [6.847, 9.222, 22.95], [5.101, 3.648, 21.13], [6.853, 6.413, 22.892], [5.102, 5.119, 22.52], [1.778, 4.408, 18.829], [6.968, 8.198, 19.316], [10.354, 6.413, 22.897], [3.352, 6.415, 22.895], [3.352, 9.224, 22.948], [8.612, 1.116, 20.937], [1.604, 6.367, 20.938], [10.354, 1.162, 22.895], [10.359, 6.588, 17.49], [8.598, 5.318, 17.355], [8.602, 3.645, 21.135], [5.322, 3.585, 17.22], [4.128, 3.211, 14.811], [8.59, 2.836, 17.345], [1.601, 8.895, 21.136], [5.204, 7.984, 17.512], [3.222, 7.112, 17.123], [3.35, 7.784, 21.422], [6.849, 7.784, 21.423], [1.602, 10.369, 22.522], [4.058, 6.018, 15.804], [6.757, 5.403, 19.017], [1.473, 3.001, 17.501], [5.106, 1.121, 20.937], [10.353, 3.972, 22.944], [8.602, 10.368, 22.522], [6.85, 3.974, 22.946], [1.604, 3.645, 21.133], [1.604, 5.118, 22.522], [8.684, 9.464, 18.688], [3.354, 3.973, 22.946], [1.888, 10.737, 17.305], [5.053, 4.308, 19.109], [6.851, 2.535, 21.421], [10.293, 8.077, 19.299], [10.18, 2.749, 19.318], [8.605, 5.119, 22.522], [5.247, 9.51, 18.869], [6.808, 2.878, 19.332], [9.01, 4.092, 15.571], [10.353, 2.532, 21.42], [5.103, 6.369, 20.936], [0.736, 10.084, 15.084], [3.618, 1.954, 13.319], [6.594, 1.672, 17.588], [7.404, 7.164, 13.252], [7.18, 2.04, 13.461], [9.807, 6.012, 15.394], [2.194, 8.274, 12.805], [1.626, 5.679, 17.213], [8.924, 10.648, 16.832], [3.311, 9.624, 10.946], [1.377, 1.998, 10.642], [3.43, 2.123, 16.809], [4.725, 7.393, 13.149], [8.851, 11.088, 14.095], [8.257, 7.336, 14.941], [1.306, 8.119, 17.354], [0.297, 1.161, 14.004], [5.09, 9.478, 14.675], [3.401, 3.08, 19.34]]}, "run_times": ["melt and quench of 2 cells with the learned potential PET-MAD, 64 runs (162 atoms): 2,606 to 8,072 s each on 4 vCPUs (AMD EPYC, Intel Xeon).", "r²SCAN relaxation, 128 runs (162 atoms): 84 to 991 s each on 16 vCPUs (AMD EPYC, Intel Xeon).", "HSE06 single point, 4 runs (162 atoms): 425 to 813 s each on 16 vCPUs (AMD EPYC, Intel Xeon)."]}